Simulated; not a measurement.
{"formula": "Rb3ScCr2S6", "space_group": "C2/m", "property": "orbital make-up of the electronic states", "method": {"name": "r²SCAN, with Löwdin's projections of the states", "program": "our DFT code", "known_error": "In our tests on 61 crystals, our DFT code and VASP agreed within 0.05 eV on a centre and 1 point on a share nine times in ten, but another choice of orbitals often changes a share by 10 to 60% of itself, and typically moves a centre by 0.1 eV, or by 0.3 for an early metal's d and 0.7 for a metal's p."}, "notes": ["Our DFT code projects the states on free atoms' orbitals, made orthogonal by Löwdin's method, and our own script averages over energy, so counts and shares are approximate.", "A shell's centre is the mean energy of the middle 80% of its filled states, over all its element's atoms, and its marks are the means around their 10% and 90% points. Its count includes its share of the bonds, so a formally empty shell has one too.", "Energies are from the valence-band top, and states are counted down to −17 eV. A shell may have gaps between its marks, so its centre is a mean and needn't be a level. Weight in a distant band can pull a mark far out, and the centre too.", "The shares of the highest filled and the lowest empty state are means over any states that are degenerate with them. Those within 0.3 eV can differ, since a flatter band nearby can outweigh that state.", "The rest of the states lies in shells that aren't named, such as most elements' outer s, or in no orbital, as between the atoms. Most metals' empty p shells aren't projected on, so their neighbours' counts and shares take in part of that weight.", "The d shell of Sc is wide enough to take in part of the neighbours' states, so its weight in the filled states can be too high.", "These states are calculated without spin–orbit coupling, which would split Rb 4p.", "The remaining notes are on the crystal's structure and ground state.", "r²SCAN can choose the wrong magnetic order, or give one to a crystal that really has none."], "caution": "The crystal's structure or ground state is in some doubt; see the notes after the results.", "values": {"filled_shells": {"Rb 4p": {"electrons_per_atom": 6.0, "centre_eV": -11.19, "lower_mark_eV": -12.2, "upper_mark_eV": -10.8}, "Sc 3d": {"electrons_per_atom": 1.6, "centre_eV": null, "lower_mark_eV": null, "upper_mark_eV": -1.0}, "Cr 3d": {"electrons_per_atom": 4.6, "centre_eV": -1.78, "lower_mark_eV": -4.3, "upper_mark_eV": -0.5}, "S 3p": {"electrons_per_atom": 4.9, "centre_eV": -2.18, "lower_mark_eV": -3.7, "upper_mark_eV": -0.7}}, "shares_within_0.3_eV_of_the_valence_band_top_percent": {"S 3p": 66, "Cr 3d": 30, "Sc 3d": 1, "the rest": 3}, "shares_within_0.3_eV_of_the_conduction_band_bottom_percent": {"Cr 3d": 52, "S 3p": 28, "Sc 3d": 9, "the rest": 12}, "shares_of_the_highest_filled_state_percent": {"S 3p": 60, "Cr 3d": 37, "the rest": 3}, "shares_of_the_lowest_empty_state_percent": {"Cr 3d": 56, "S 3p": 20, "Sc 3d": 8, "the rest": 15}, "other_spins_edge_below_the_valence_band_top_eV": 0.15, "other_spins_edge_above_the_conduction_band_bottom_eV": 0.14, "top_and_bottom_have_opposite_spins": false}, "structure": {"cell": {"a": 6.452, "b": 11.174, "c": 7.798, "beta": 106.04}, "sites": [["Rb", "2a", 0, 0, 0], ["Rb", "4g", 0, 0.3369, 0], ["Sc", "2d", 0, 0.5, 0.5], ["Cr", "4h", 0, 0.1668, 0.5], ["S", "4i", 0.2105, 0, 0.6739], ["S", "8j", 0.2323, 0.3262, 0.6753]], "relaxed_in": "r²SCAN", "starting_structure": "a calculated one from the Alexandria database"}, "ground_state": {"method": "r²SCAN", "program": "our DFT code", "energy_above_hull_meV_per_atom": 20, "magnetic_order": "ferromagnetic", "kind_of_order_is_decided_in_this_method": false}, "notes_on_the_results": {"notes": ["Part of Sc 3d lies far down, among the s bands, which pull its lower mark down to −9.4 eV, and can pull its centre too, which comes out at −2.69 eV, so neither is given as a value.", "The highest energy at which Rb 4p holds most of the states is −10.43 eV, and the next band begins 5.85 eV above that.", "The remaining notes are on the crystal's structure and ground state.", "The magnetic order is undecided, since the lowest states are too close to rank with confidence.", "The gap depends on the order: in r²SCAN and on the same k-points, another state, with opposed spins and no net moment, has a gap that is 0.11 eV wider.", "Without a U, the gap in r²SCAN of a compound with moments on an open d shell can be several times too narrow."]}, "run_times": {"this_property": ["Our DFT code, r²SCAN single point with density of states (12 atoms, 100 k-points, 800-point k-mesh for the density of states, spin-polarised): 90 s on 16 vCPUs (Intel Xeon)."]}}